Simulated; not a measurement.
{"formula": "Gd2B3C2", "space_group": "Cmmm", "property": "phonon-limited electrical resistivity", "method": {"name": "Harmonic phonons and their coupling to each spin's electrons by linear response in PBEsol, without spin–orbit coupling, and then the Boltzmann equation with the spins held in the ground state's order, whose result our own script scales to the converged plasma energies", "program": "dft", "known_error": "It leaves out magnons and disorder of the spins, and in our tests it gave 0.24 to 0.79 times the measured resistivities of seven magnets that are ordered at 300 K, and Fe's current a polarisation of 21%, against 77% measured in a film (arXiv:2412.20531), but no crystal in those tests has f electrons among its bands."}, "notes": ["The mesh of phonons stands for a supercell 13 Å wide.", "The resistivity that is given without an axis is the inverse of the conductivity's mean over directions, any mean free path is a mean too, and each plasma energy a root mean square.", "Magnons and disorder of the spins are left out. They add to the resistivity and mix the two spins' currents, the more so the nearer the ordering temperature is, which isn't calculated here. PBEsol treats the f electrons of Gd as ordinary band electrons, which is wrong where they are nearly localised.", "A magnet's phonons are interpolated plainly, with no correction from the mesh for the Fermi surface, which can put λ a fifth or more off.", "These numbers are for spins that are held in order, which can itself make directions differ. If the real crystal orders only below 300 K, or not at all, then at 300 K its current isn't polarised, and any disordered moments may scatter more than the phonons do.", "It's in PBEsol since we don't run r²SCAN's linear response on magnets.", "The remaining notes are on the crystal's structure and ground state.", "r²SCAN can choose the wrong magnetic order in a metal."], "caution": "Some of these results are doubtful; see the notes after them.", "structure": {"cell": {"a": 3.431, "b": 13.664, "c": 3.719}, "sites": [["Gd", "4i", 0, 0.1342, 0], ["B", "2c", 0.5, 0, 0.5], ["B", "4j", 0, 0.2828, 0.5], ["C", "4j", 0, 0.395, 0.5]], "relaxed_in": "r²SCAN", "starting_structure": "a calculated one from the Materials Project"}, "values": {"resistivity_300K_microohm_cm": 33, "resistivity_by_axis_300K_microohm_cm": {"a": 30, "b": 30, "c": 43}, "current_weighted_mean_free_path_300K_nm": 6.2, "size_of_the_currents_spin_polarisation_percent": 0, "carriers_by_spin": {"each": {"plasma_energy_eV": 2.5, "states_at_fermi_level_per_eV_per_atom": 0.16, "electron_phonon_coupling_lambda": 0.44, "transport_electron_phonon_coupling": 0.46}}}, "ground_state": {"method": "r²SCAN", "program": "dft", "energy_above_hull_meV_per_atom": 0, "magnetic_order": "antiferromagnetic"}, "notes_on_the_results": {"notes": ["The values aren't for the structure given, but for the one to which it relaxes again in PBEsol, where its volume is 2.9% smaller. The moments within its atoms' spheres are 2% below the ground state's.", "The two spins conduct alike along every direction, so the current isn't polarised.", "Any mean free path isn't scaled to the converged plasma energies, and its convergence wasn't checked. With an eighth of the points on the mesh for the Fermi surface, the resistivity differs by up to 5%. For any spin that carries much of the current, the full mesh's density of states is within 3% of the converged one. There were 2 runs, in which the phonons' mesh, the k-points and the Fermi surface's mesh stood for supercells of the following widths. At 11, 33 and 88 Å, some phonons came out imaginary between the calculated wavevectors. The run at 13, 39 and 103 Å gave this result. Since another run had very soft or imaginary phonons, the crystal may be nearly unstable, and the result is rougher than usual. At q = (0, 0, 0.5), q = (0, 0.5, 0), q = (0, 0.5, 0.5), q = (0.5, 0, 0.5), q = (0.5, 0.5, 0) and q = (0.5, 0.5, 0.5) in the reciprocal axes of the cell that is given, where a distortion would double the magnetic cell, the phonons are merely interpolated, so an instability there could be missed."]}, "run_times": {"this_property": ["PBEsol single point (14 atoms, 48 k-points, spin-polarised): 9 s on 4 vCPUs (Intel Xeon).", "PBEsol single point (14 atoms, 504 k-points, spin-polarised): 8 s on 16 vCPUs (AMD EPYC).", "PBEsol relaxation (14 atoms, 224 k-points, spin-polarised, 7 steps): 11 s on 16 vCPUs (AMD EPYC).", "PBEsol DFPT electron–phonon coupling with its ground state and Boltzmann resistivity, stopped early after an imaginary phonon (14 atoms, 324 k-points, 12-point q-mesh, spin-polarised): 89 min on 60 vCPUs (Intel Xeon).", "PBEsol DFPT electron–phonon coupling with its ground state and Boltzmann resistivity (14 atoms, 324 k-points, 12-point q-mesh, 6,144-point fine k- and q-mesh, spin-polarised): 84 min on 60 vCPUs (Intel Xeon).", "Together these used 173 vCPU-hours."]}}